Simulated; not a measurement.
{"formula": "KMoF4", "space_group": "P-1", "property": "magnetic ground state among collinear orders", "method": {"name": "r²SCAN+U (U = 2.7 eV on Mo)", "program": "dft", "known_error": "On oxides and halides with a U in our tests, it told rightly whether a magnet has a net moment or is an antiferromagnet in 158 of 184, missed measured ordered moments by 0.3 μB on average, and gave an order to 10 of 11 that really have none. Its competing phases and elements may have used any of our builds. Put on one zero, their energies agreed within 0.13 meV per atom in nine of ten, but about one magnetic run in fifty ended in another state."}, "notes": ["The moments are spins alone, and a site's is that within a sphere whose radius is about 0.4 of its atom's shortest bond. That holds only a third to three quarters of a 4d or 5d ion's spin.", "A label such as Mo1 counts that element's sites, in the structure's order.", "The gap in r²SCAN+U may be too narrow, but a U on Mo or W can also open a gap in a crystal that is really a metal."], "caution": "Some of these results are doubtful; see the notes after them.", "structure": {"cell": {"a": 5.167, "b": 5.759, "c": 7.118, "alpha": 73.95, "beta": 73.97, "gamma": 89.83}, "sites": [["K", "2i", 0.2215, 0.7118, 0.56], ["Mo", "1a", 0, 0, 0], ["Mo", "1e", 0.5, 0.5, 0], ["F", "2i", 0.0031, 0.061, 0.706], ["F", "2i", 0.1923, 0.3459, 0.9238], ["F", "2i", 0.3029, 0.4482, 0.3004], ["F", "2i", 0.3598, 0.8407, 0.907]], "relaxed_in": "r²SCAN+U (U = 2.7 eV on Mo)", "starting_structure": "a calculated one from the Alexandria database"}, "values": {"magnetic_order": "antiferromagnetic", "kind_of_order_is_decided_in_this_method": true, "net_moment_μB_per_formula_unit": 0.0, "site_moments_μB": {"Mo1": [1.69, -1.69], "Mo2": [1.71, -1.71], "F1": [0.05, -0.05], "F2": [0.04, -0.04], "F3": [0.04, -0.04]}, "list_of_orders": [{"order": "the ground state's order (spins opposed in half of the Mo1–Mo2 pairs at 3.87 Å, all of the Mo1–Mo1 pairs at 5.76 Å, none of the Mo1–Mo2 pairs at 6.65 Å and none of the Mo1–Mo1 pairs at 7.12 Å)", "energy_meV_per_magnetic_atom": -0.5}, {"order": "spins opposed in half of the Mo1–Mo2 pairs at 3.87 Å, all of the Mo1–Mo1 pairs at 5.76 Å, all of the Mo1–Mo2 pairs at 6.65 Å and all of the Mo1–Mo1 pairs at 7.12 Å", "energy_meV_per_magnetic_atom": -0.5}, {"order": "spins opposed in all of the Mo1–Mo2 pairs at 3.87 Å, none of the Mo1–Mo1 pairs at 5.76 Å, none of the Mo1–Mo2 pairs at 6.65 Å and all of the Mo1–Mo1 pairs at 7.12 Å", "energy_meV_per_magnetic_atom": -0.2}, {"order": "parallel spins", "energy_meV_per_magnetic_atom": 0}]}, "ground_state": {"method": "r²SCAN+U", "program": "dft", "energy_above_hull_meV_per_atom": 15}, "notes_on_the_results": {"notes": ["By their coarse meshes of k-points, the list's energies can be several meV off.", "The lowest orders that were compared lie within 1 meV per magnetic atom of each other, so in this method the crystal would order only below about 10 K, if at all, unless other pairs of spins couple more strongly.", "The crystal lies 15 meV per atom above another structure of this formula, one from our own calculations in space group Cmcm.", "Spins are opposed in half of the Mo1–Mo2 pairs at 3.87 Å and in all of the Mo1–Mo1 pairs at 5.17 Å. The spins form alternating (1 −1 0) layers, 3.8 Å apart.", "This is the lowest state found from 13 collinear starts. The list's distances and energies, per Mo, are from rougher runs with fewer k-points, on the structure relaxed from parallel spins. With the full k-points, and relaxed only where that promised a gain, this state lies 0.6 meV per Mo below parallel spins. Relaxing this order promised next to no gain, so its structure is the one to which the parallel start relaxed. The list leaves out further states, from −0.2 up."]}}